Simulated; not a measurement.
{"formula": "HoCoGe2", "space_group": "Cmcm", "property": "surface energy and work function", "of": {"face": "(0 0 1)", "termination": "HoCoGe2, with HoCoGe2 at 2.05 Å beneath it as cut"}, "method": {"name": "r²SCAN on a slab", "program": "our DFT code", "known_error": "In our r²SCAN tests, work functions were 0.2 eV too low on average and up to 0.7 (37 faces of 16 crystals), and five elements' mean surface energies within 21% of measurement; compounds' are untested."}, "notes": ["The slab has no spin, so any moment that Co would take up at the face is left out.", "The surface stress is rough: in our test on one face of a metal, it went from 0.8 to 1.9 N/m with the mesh and the thickness.", "The cut breaks 17.9 Ho–Ge (3.09 Å), 11.9 Ho–Co (3.12 Å), 6.0 Co–Ge (2.34 Å) and 3.0 Ge–Ge (2.52 Å) bonds per nm², for the two new faces together.", "The slab is bare and stoichiometric. A learned potential (PET-OMat) chose its cut and starting positions, from which r²SCAN relaxed it. A reconstruction may have been missed, and no other thickness was tried.", "The remaining notes are on the crystal's structure and ground state.", "A real form can lie above another if it is made at high pressure or temperature. DFT can also misrank two forms, as r²SCAN puts rutile above anatase, and hcp Co above bcc.", "Ho is calculated as trivalent, with its 4f electrons held in the core, so their moment and levels are left out. Its PAW file is pslibrary's, regenerated with an added f projector that was set by agreement with VASP.", "r²SCAN puts the magnetic metals Cr, Fe and Co too low in energy beside many of their compounds, so one that has been made can seem unstable, most of all where that element is among its competing phases."], "caution": "The crystal's structure or ground state is in some doubt; see the notes after the results.", "structure": {"cell": {"a": 4.094, "b": 16.414, "c": 4.108}, "sites": [["Ho", "4c", 0, 0.1102, 0.25], ["Co", "4c", 0, 0.3195, 0.25], ["Ge", "4c", 0, 0.4555, 0.25], ["Ge", "4c", 0, 0.7493, 0.25]], "relaxed_in": "r²SCAN", "starting_structure": "a calculated one from the Materials Project", "slab": {"atoms": 24, "thickness_A": 12.3, "surface_cell": {"a": 4.09, "b": 8.46, "gamma": 76.0}}}, "values": {"surface_energy_J_per_m2": 1.22, "work_function_eV": 4.24, "tensile_surface_stress_averaged_over_directions_N_per_m": 2.4, "outer_atoms_move_out_from_slab_middle_A": {"Ho": -0.25, "Co": 0.0, "Ge": {"least": 0.03, "greatest": 0.15}}}, "ground_state": {"method": "r²SCAN", "program": "our DFT code", "energy_above_hull_meV_per_atom": 15, "magnetic_order_without_4f_moments": "none"}, "notes_on_the_results": {"notes": ["The remaining notes are on the crystal's structure and ground state.", "Another structure of this formula, one built by analogy with a form of HoIrGe₂, in space group Immm, lies 6 meV per atom below the crystal."]}, "run_times": {"this_property": ["The learned potential PET-OMat, first guess at the structure, which DFT may not use (8 atoms): 9 s on 4 vCPUs (Intel Xeon).", "The learned potential PET-OMat, screening and relaxations of candidate slabs, 4 runs (at most 112 atoms): from 24 s (1 face) to 4.7 min (13 faces) on 16 vCPUs (AMD EPYC), summing to 6.4 min.", "Our DFT code, r²SCAN relaxation in a fixed cell, 3 runs (cell with vacuum): from 16 s (16 atoms, 81 k-points, 4 steps) to 44 s (24 atoms, 45 k-points, 5 steps) on 16 vCPUs (AMD EPYC), summing to 1.7 min.", "Our DFT code, r²SCAN single point, 6 runs: from 20 s (8 atoms, 1,568 k-points) to 75 s (24 atoms, 98 k-points, cell with vacuum) on 16 vCPUs (AMD EPYC), summing to 3.6 min.", "Together these used 3.1 vCPU-hours.", "These runs were for 3 cuts of its faces together."]}}